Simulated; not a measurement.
{"formula": "Rb2Sr2UO6", "space_group": "C2/m", "property": "band gap", "method": {"name": "HSE06, without phonons or spin–orbit coupling, but for the values that name the coupling", "program": "dft", "known_error": "In our three tests on gaps that end in an empty f level, HSE06 without spin–orbit coupling lay 0 to 1.1 eV above the measured optical gap."}, "notes": ["HSE06's band edges were sought on its k-mesh, at points where the ground state's bands lie at or near their edges, and where its own levels pointed to a narrower gap. So a place that symmetry doesn't fix is usually taken from those bands, and is only rough.", "The change that spin–orbit coupling makes to the gap is from HSE06 made self-consistent with it.", "Coordinates of k are in the reciprocal axes of the conventional cell."], "structure": {"cell": {"a": 6.35, "b": 10.7, "c": 6.878, "beta": 107.79}, "sites": [["Rb", "4g", 0, 0.172, 0], ["Sr", "4h", 0, 0.337, 0.5], ["U", "2c", 0, 0, 0.5], ["O", "4i", 0.2177, 0, 0.3248], ["O", "8j", 0.1952, 0.1459, 0.6696]], "relaxed_in": "r²SCAN", "starting_structure": "a calculated one from the Alexandria database"}, "values": {"band_gap_eV": 4.23, "gap_type": "direct", "valence_top_at": "near k = (0.39, 1, −0.2)", "conduction_bottom_at": "near k = (0.39, 1, −0.2)", "least_direct_gap_eV": 4.23, "band_gap_with_spin_orbit_eV": 3.88, "least_direct_gap_with_spin_orbit_eV": 3.88}, "ground_state": {"method": "r²SCAN", "program": "dft", "energy_above_hull_meV_per_atom": 13, "band_gap_eV": 2.6, "band_gap_with_spin_orbit_eV": 2.26, "magnetic_order": "none"}, "notes_on_the_results": {"notes": ["The conduction bands are as low at the zone-boundary point k = (0, 1, 0), to within 0.01 eV."]}, "run_times": {"this_property": ["HSE06 single point with band energies, 2 runs (11 atoms): 38 s (3×3×3 k-mesh, bands at 2 k-points) and 2.2 min (45 k-points, bands at 7 k-points) on 16 vCPUs (Intel Xeon).", "HSE06+SOC single point with band energies (11 atoms, 3×3×3 k-mesh, bands at 2 k-points): 2.8 min on 16 vCPUs (Intel Xeon).", "Together these used 91 vCPU-minutes."]}}